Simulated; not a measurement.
{"formula": "BaAu2Te2", "space_group": "I4_1/amd", "property": "band gap under pressure", "method": {"name": "r²SCAN+rVV10, from cells of slightly less and more volume with the shape and atoms relaxed, at 0 K", "program": "dft", "known_error": "In our tests of r²SCAN on nine mostly stiff crystals without moments, the gap's dE/d ln V was on average 1.0 eV from the measured one and its dE/dP 7 meV per GPa, though a soft crystal's error per GPa can be many times that."}, "notes": ["The slopes leave out spin–orbit coupling, which can change them.", "The remaining notes are on the crystal's structure and ground state.", "The gap in r²SCAN+rVV10 is typically 20 to 30% too narrow, by our tests."], "caution": "Some of these results are doubtful; see the notes after them.", "structure": {"origin_choice": 2, "cell": {"a": 6.929, "c": 14.36}, "sites": [["Ba", "4a", 0, 0.75, 0.125], ["Au", "8d", 0, 0, 0.5], ["Te", "8e", 0, 0.25, 0.1164]], "relaxed_in": "r²SCAN+rVV10", "starting_structure": "a guess, made by putting other elements into another crystal's structure, and relaxing or resizing it with learned potentials"}, "values": {"gap_slope_with_pressure_meV_per_GPa": -123, "gap_slope_with_log_volume_eV": 3.3, "least_direct_gap_slope_with_log_volume_eV": 3.3, "hydrostatic_bulk_modulus_GPa": 26.8}, "ground_state": {"method": "r²SCAN+rVV10", "program": "dft", "energy_above_hull_meV_per_atom": 101, "band_gap_eV": 1.25, "band_gap_with_spin_orbit_eV": 1.18, "magnetic_order": "none"}, "notes_on_the_results": {"notes": ["With 2% less and more volume (steps of 0.02 in ln V), and the shape and atoms relaxed, the pressure changes by +0.56 and −0.51 GPa, which is a bulk modulus of 26.8 GPa. Each 1% of volume changes a by 0.43% and c by 0.14%.", "The r²SCAN+rVV10 gap changes by −67 meV when squeezed and by +65 meV when stretched, so dE/d ln V is 3.30 eV and dE/dP is −123.3 meV per GPa.", "The gap stays direct, so the least direct gap has nearly the same slope.", "Its elastic constants didn't settle whether the structure is mechanically stable, and these results are for it with its symmetry kept.", "The remaining notes are on the crystal's structure and ground state.", "Another structure of this formula, one built by analogy with a form of BaAg₂Te₂, in space group Pnma, lies 49 meV per atom below the crystal."]}, "run_times": {"this_property": ["r²SCAN+rVV10 relaxation in a fixed cell, 5 runs (10 atoms, 147 k-points): from 7 s (1 step) to 13 s (4 steps) on 16 vCPUs (AMD EPYC), summing to 46 s.", "r²SCAN+rVV10 single point with band energies, 3 runs (10 atoms, 32 k-points, bands at 32 k-points): 15 to 17 s each on 4 vCPUs (AMD EPYC), summing to 48 s.", "Together these used 15 vCPU-minutes."]}}